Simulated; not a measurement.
{"formula": "LaGaOSe2", "space_group": "Pca2_1", "property": "infrared spectrum", "method": {"name": "r²SCAN, from the harmonic vibrations at Γ and the Born charges", "program": "dft", "known_error": "In our tests of r²SCAN on 200 measured infrared and Raman lines of 41 crystals, half of the frequencies were within 1.6% and nine in ten within 7%, soft ones worst, but no intensity was compared with a measurement."}, "notes": ["By symmetry, the optical modes are 15A2, seen in Raman spectra alone; and 14A1 + 14B1 + 14B2, seen in both Raman and infrared spectra.", "Only a few kinds of bond are examined in naming a mode's motion, so it may also stretch others.", "The lines are at their harmonic, transverse frequencies. Stability away from Γ wasn't calculated. Intensities are areas, averaged over directions and for a mole of the formula as it's written. A relative one has the largest as 100, and is null where symmetry forbids the line. Brackets give the direction of the field that is absorbed. Only the main shares of the kinetic energy are given.", "The remaining notes are on the crystal's structure and ground state.", "The gap in r²SCAN is typically 20 to 30% too narrow, by our tests."], "caution": "Some of these results are doubtful; see the notes after them.", "structure": {"cell": {"a": 6, "b": 12.294, "c": 5.978}, "sites": [["La", "4a", 0.0025, 0.0953, 0], ["Ga", "4a", 0.0787, 0.3985, 0.4099], ["O", "4a", 0.2507, 0.9986, 0.7469], ["Se", "4a", 0.0068, 0.7795, 1.0021], ["Se", "4a", 0.0279, 0.4155, 1.0062]], "relaxed_in": "r²SCAN", "starting_structure": "a calculated one from the Materials Project"}, "values": {"infrared_active_lines": 42, "strongest_line_cm-1": 261, "its_intensity_km_per_mol": 729, "total_intensity_km_per_mol": 2999, "highest_polar_longitudinal_frequency_cm-1": 502, "lines": [{"frequency_cm-1": 45, "symmetry": "B1 (∥ a)", "relative_intensity": 0, "raman_active": true, "kinetic_energy": "La 41%, Se 31%, Ga 25%"}, {"frequency_cm-1": 46, "symmetry": "A1 (∥ c)", "relative_intensity": 0, "raman_active": true, "kinetic_energy": "La 41%, Se 29%, Ga 26%"}, {"frequency_cm-1": 70, "symmetry": "A1 (∥ c)", "relative_intensity": 0, "raman_active": true, "kinetic_energy": "Se 57%, Ga 42%"}, {"frequency_cm-1": 74, "symmetry": "B2 (∥ b)", "relative_intensity": 3, "raman_active": true, "kinetic_energy": "Se 47%, La 41%"}, {"frequency_cm-1": 79, "symmetry": "A2", "relative_intensity": null, "raman_active": true, "kinetic_energy": "Se 74%, Ga 18%"}, {"frequency_cm-1": 81, "symmetry": "A2", "relative_intensity": null, "raman_active": true, "kinetic_energy": "Se 78%, Ga 17%"}, {"frequency_cm-1": 81, "symmetry": "B1 (∥ a)", "relative_intensity": 0, "raman_active": true, "kinetic_energy": "Se 70%, Ga 25%"}, {"frequency_cm-1": 82, "symmetry": "B2 (∥ b)", "relative_intensity": 2, "raman_active": true, "kinetic_energy": "Se 67%, La 21%"}, {"frequency_cm-1": 88, "symmetry": "A2", "relative_intensity": null, "raman_active": true, "kinetic_energy": "Se 65%, Ga 33%"}, {"frequency_cm-1": 96, "symmetry": "B2 (∥ b)", "relative_intensity": 0, "raman_active": true, "kinetic_energy": "Ga 49%, Se 42%"}, {"frequency_cm-1": 96, "symmetry": "A1 (∥ c)", "relative_intensity": 2, "raman_active": true, "kinetic_energy": "Se 73%, La 19%"}, {"frequency_cm-1": 100, "symmetry": "A2", "relative_intensity": null, "raman_active": true, "kinetic_energy": "La 72%, Se 19%"}, {"frequency_cm-1": 100, "symmetry": "A1 (∥ c)", "relative_intensity": 2, "raman_active": true, "kinetic_energy": "La 63%, Se 31%"}, {"frequency_cm-1": 101, "symmetry": "B1 (∥ a)", "relative_intensity": 8, "raman_active": true, "kinetic_energy": "Se 73%"}, {"frequency_cm-1": 104, "symmetry": "B2 (∥ b)", "relative_intensity": 0, "raman_active": true, "kinetic_energy": "Se 87%"}, {"frequency_cm-1": 105, "symmetry": "A1 (∥ c)", "relative_intensity": 7, "raman_active": true, "kinetic_energy": "Se 63%, Ga 26%"}, {"frequency_cm-1": 106, "symmetry": "A2", "relative_intensity": null, "raman_active": true, "kinetic_energy": "Ga 41%, Se 40%, La 19%"}, {"frequency_cm-1": 107, "symmetry": "B1 (∥ a)", "relative_intensity": 0, "raman_active": true, "kinetic_energy": "Se 95%"}, {"frequency_cm-1": 116, "symmetry": "A2", "relative_intensity": null, "raman_active": true, "kinetic_energy": "La 83%"}, {"frequency_cm-1": 116, "symmetry": "B1 (∥ a)", "relative_intensity": 0, "raman_active": true, "kinetic_energy": "La 94%"}, {"frequency_cm-1": 119, "symmetry": "B2 (∥ b)", "relative_intensity": 0, "raman_active": true, "kinetic_energy": "Ga 49%, Se 47%"}, {"frequency_cm-1": 120, "symmetry": "A1 (∥ c)", "relative_intensity": 0, "raman_active": true, "kinetic_energy": "Se 60%, La 22%, Ga 19%"}, {"frequency_cm-1": 120, "symmetry": "A2", "relative_intensity": null, "raman_active": true, "kinetic_energy": "La 69%, Se 25%"}, {"frequency_cm-1": 122, "symmetry": "B2 (∥ b)", "relative_intensity": 0, "raman_active": true, "kinetic_energy": "La 78%, Se 20%"}, {"frequency_cm-1": 123, "symmetry": "A2", "relative_intensity": null, "raman_active": true, "kinetic_energy": "Se 47%, La 40%"}, {"frequency_cm-1": 131, "symmetry": "B1 (∥ a)", "relative_intensity": 0, "raman_active": true, "kinetic_energy": "Se 52%, Ga 47%"}, {"frequency_cm-1": 153, "symmetry": "A1 (∥ c)", "relative_intensity": 0, "raman_active": true, "kinetic_energy": "Se 80%"}, {"frequency_cm-1": 175, "symmetry": "A1 (∥ c)", "relative_intensity": 0, "raman_active": true, "kinetic_energy": "La 90%"}, {"frequency_cm-1": 181, "symmetry": "A2", "relative_intensity": null, "raman_active": true, "kinetic_energy": "Se 86%"}, {"frequency_cm-1": 188, "symmetry": "B1 (∥ a)", "relative_intensity": 0, "raman_active": true, "kinetic_energy": "Se 71%"}, {"frequency_cm-1": 195, "symmetry": "B2 (∥ b)", "relative_intensity": 0, "raman_active": true, "kinetic_energy": "La 94%"}, {"frequency_cm-1": 198, "symmetry": "B1 (∥ a)", "relative_intensity": 0, "raman_active": true, "kinetic_energy": "La 84%"}, {"frequency_cm-1": 206, "symmetry": "B2 (∥ b)", "relative_intensity": 0, "raman_active": true, "kinetic_energy": "Se 82%, Ga 16%", "motion": "stretches Ga–Se"}, {"frequency_cm-1": 209, "symmetry": "A2", "relative_intensity": null, "raman_active": true, "kinetic_energy": "Se 63%, Ga 37%", "motion": "stretches Ga–Se"}, {"frequency_cm-1": 212, "symmetry": "B1 (∥ a)", "relative_intensity": 13, "raman_active": true, "kinetic_energy": "Se 62%, Ga 38%", "motion": "stretches Ga–Se"}, {"frequency_cm-1": 213, "symmetry": "A1 (∥ c)", "relative_intensity": 0, "raman_active": true, "kinetic_energy": "Se 68%, Ga 32%", "motion": "stretches Ga–Se"}, {"frequency_cm-1": 215, "symmetry": "B2 (∥ b)", "relative_intensity": 0, "raman_active": true, "kinetic_energy": "Se 61%, Ga 35%", "motion": "stretches Ga–Se"}, {"frequency_cm-1": 218, "symmetry": "A1 (∥ c)", "relative_intensity": 19, "raman_active": true, "kinetic_energy": "Ga 51%, Se 49%", "motion": "stretches Ga–Se"}, {"frequency_cm-1": 236, "symmetry": "B2 (∥ b)", "relative_intensity": 0, "raman_active": true, "kinetic_energy": "Se 65%, Ga 35%", "motion": "stretches Ga–Se"}, {"frequency_cm-1": 242, "symmetry": "B1 (∥ a)", "relative_intensity": 2, "raman_active": true, "kinetic_energy": "Ga 51%, Se 49%", "motion": "stretches Ga–Se"}, {"frequency_cm-1": 243, "symmetry": "A1 (∥ c)", "relative_intensity": 0, "raman_active": true, "kinetic_energy": "O 100%", "motion": "stretches La–O"}, {"frequency_cm-1": 246, "symmetry": "B2 (∥ b)", "relative_intensity": 0, "raman_active": true, "kinetic_energy": "O 99%", "motion": "stretches La–O"}, {"frequency_cm-1": 251, "symmetry": "A2", "relative_intensity": null, "raman_active": true, "kinetic_energy": "Se 51%, Ga 48%", "motion": "stretches Ga–Se"}, {"frequency_cm-1": 259, "symmetry": "B1 (∥ a)", "relative_intensity": 100, "raman_active": true, "kinetic_energy": "O 91%", "motion": "stretches La–O"}, {"frequency_cm-1": 261, "symmetry": "A1 (∥ c)", "relative_intensity": 100, "raman_active": true, "kinetic_energy": "O 91%", "motion": "stretches La–O"}, {"frequency_cm-1": 283, "symmetry": "A2", "relative_intensity": null, "raman_active": true, "kinetic_energy": "O 99%", "motion": "stretches La–O"}, {"frequency_cm-1": 284, "symmetry": "B2 (∥ b)", "relative_intensity": 59, "raman_active": true, "kinetic_energy": "Ga 61%, Se 32%", "motion": "stretches Ga–Se"}, {"frequency_cm-1": 286, "symmetry": "A1 (∥ c)", "relative_intensity": 0, "raman_active": true, "kinetic_energy": "O 99%", "motion": "stretches La–O"}, {"frequency_cm-1": 292, "symmetry": "A2", "relative_intensity": null, "raman_active": true, "kinetic_energy": "Ga 59%, Se 41%", "motion": "stretches Ga–Se"}, {"frequency_cm-1": 293, "symmetry": "B1 (∥ a)", "relative_intensity": 0, "raman_active": true, "kinetic_energy": "Ga 58%, Se 41%", "motion": "stretches Ga–Se"}, {"frequency_cm-1": 305, "symmetry": "B1 (∥ a)", "relative_intensity": 4, "raman_active": true, "kinetic_energy": "O 100%", "motion": "stretches La–O"}, {"frequency_cm-1": 311, "symmetry": "A1 (∥ c)", "relative_intensity": 0, "raman_active": true, "kinetic_energy": "Ga 57%, Se 43%", "motion": "stretches Ga–Se"}, {"frequency_cm-1": 379, "symmetry": "B2 (∥ b)", "relative_intensity": 0, "raman_active": true, "kinetic_energy": "O 100%", "motion": "stretches La–O"}, {"frequency_cm-1": 384, "symmetry": "A2", "relative_intensity": null, "raman_active": true, "kinetic_energy": "O 100%", "motion": "stretches La–O"}, {"frequency_cm-1": 447, "symmetry": "B2 (∥ b)", "relative_intensity": 83, "raman_active": true, "kinetic_energy": "O 86%", "motion": "stretches La–O"}, {"frequency_cm-1": 487, "symmetry": "A2", "relative_intensity": null, "raman_active": true, "kinetic_energy": "O 99%", "motion": "stretches La–O"}, {"frequency_cm-1": 488, "symmetry": "B1 (∥ a)", "relative_intensity": 0, "raman_active": true, "kinetic_energy": "O 99%", "motion": "stretches La–O"}]}, "ground_state": {"method": "r²SCAN", "program": "dft", "energy_above_hull_meV_per_atom": 0, "magnetic_order": "none"}, "notes_on_the_results": {"notes": ["The second strongest line, at 259 cm⁻¹, is 100% as strong as the strongest, so a small error could make them change places.", "The Born charges, as means over directions and each element's atoms, are 4.63 for La, 2.54 for Ga, −3.28 for O and −1.94 for Se. A line's dipole needn't follow from the mean Born charges, since their principal values run from −2.42 to −1.18 for Se."]}, "run_times": {"this_property": ["r²SCAN DFPT Γ-point phonons, permittivity and Born charges with their ground state (20 atoms, 48 k-points, further k-points of its own for the field's response): 3.5 min on 16 vCPUs (AMD EPYC)."]}}